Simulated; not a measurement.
{"formula": "Zr4W2C3P3", "space_group": "C2/c", "property": "orbital make-up of the electronic states", "method": {"name": "r²SCAN, with Löwdin's projections of the states", "program": "our DFT code", "known_error": "In our tests on 61 crystals, our DFT code and VASP agreed within 0.05 eV on a centre and 1 point on a share nine times in ten, but another choice of orbitals often changes a share by 10 to 60% of itself, and typically moves a centre by 0.1 eV, or by 0.3 for an early metal's d and 0.7 for a metal's p."}, "notes": ["Our DFT code projects the states on free atoms' orbitals, made orthogonal by Löwdin's method, and our own script averages over energy, so counts and shares are approximate.", "A shell's centre is the mean energy of the middle 80% of its filled states, over all its element's atoms, and its marks are the means around their 10% and 90% points. Its count includes its share of the bonds, so a formally empty shell has one too.", "Energies are from the Fermi level, and states are counted down to −17 eV. A shell may have gaps between its marks, so its centre is a mean and needn't be a level. Weight in a distant band can pull a mark far out, and the centre too.", "Densities of states are of both spins, and are converged to about 5%, except beside narrow peaks and in dips. Those at the Fermi level are averaged over about 0.1 eV, so beside a steep edge they take in its tail.", "The rest of the states lies in shells that aren't named, such as most elements' outer s, or in no orbital, as between the atoms. Most metals' empty p shells aren't projected on, so their neighbours' counts and shares take in part of that weight.", "These states are calculated without spin–orbit coupling, which would split W 5d."], "values": {"filled_shells": {"Zr 4d": {"electrons_per_atom": 3.0, "centre_eV": null, "lower_mark_eV": null, "upper_mark_eV": -0.9}, "W 5d": {"electrons_per_atom": 4.8, "centre_eV": -3.78, "lower_mark_eV": null, "upper_mark_eV": -0.9}, "C 2p": {"electrons_per_atom": 3.3, "centre_eV": -4.33, "lower_mark_eV": -6.1, "upper_mark_eV": -2.5}, "P 3p": {"electrons_per_atom": 3.7, "centre_eV": -3.82, "lower_mark_eV": -6.2, "upper_mark_eV": -1.4}}, "states_at_the_fermi_level_per_eV_per_atom": 0.27, "mean_states_per_eV_per_atom_in_ranges_from_the_fermi_level": {"−1.5 to 0 eV": 0.34, "−0.3 to 0 eV": 0.22, "0 to 0.3 eV": 0.3, "0 to 1.5 eV": 0.41}, "shares_at_the_fermi_level_percent": {"Zr 4d": 49, "W 5d": 33, "P 3p": 8, "C 2p": 5, "the rest": 6}, "states_at_the_fermi_level_per_eV_per_atom_of_its_element": {"Zr 4d": 0.4, "W 5d": 0.53, "C 2p": 0.054, "P 3p": 0.082}}, "structure": {"cell": {"a": 10.044, "b": 5.815, "c": 12.353, "beta": 105.53}, "sites": [["Zr", "8f", 0.1192, 0.0784, 0.107], ["Zr", "8f", 0.212, 0.0859, 0.3929], ["W", "8f", 0.0602, 0.4124, 0.9131], ["C", "4c", 0.25, 0.25, 0], ["C", "8f", 0.0816, 0.2549, 0.5001], ["P", "4e", 0, 0.8802, 0.25], ["P", "8f", 0.1508, 0.4332, 0.2509]], "relaxed_in": "r²SCAN", "starting_structure": "a calculated one from the Open Quantum Materials Database"}, "ground_state": {"method": "r²SCAN", "program": "our DFT code", "energy_above_hull_meV_per_atom": 95, "magnetic_order": "none"}, "notes_on_the_results": {"notes": ["Part of Zr 4d lies far down, among the s bands, which pull its lower mark down to −9.4 eV, and can pull its centre too, which comes out at −3.69 eV, so neither is given as a value.", "Part of W 5d lies far down, among the s bands, which pull its lower mark down to −8.5 eV, so that isn't given as a value.", "Within 1.5 eV of the Fermi level the density of states, per eV and atom and averaged over about 0.1 eV, is highest (0.58) at −1.05 eV. It stays above half of that from −2.08 to −0.73 eV, which reaches beyond those 1.5 eV. Within 1.5 eV of the Fermi level it is lowest (0.16) at −0.35 eV."]}, "run_times": {"this_property": ["Our DFT code, r²SCAN single point with density of states (24 atoms, 147 k-points, 1,014-point k-mesh for the density of states): 2.2 min on 16 vCPUs (Intel Xeon)."]}}